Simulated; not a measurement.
{"formula": "Bi3AsSe3", "space_group": "P2_1/m", "property": "a calculation that gave no result", "of": {"calculation": "band gap's change with temperature"}, "method": {"name": "the non-adiabatic theory of Allen, Heine and Cardona, with r²SCAN's electrons and harmonic phonons from displaced atoms in a supercell", "program": "VASP 6.6.1, and our DFT code for the ground state and the response to a field"}, "notes": ["The remaining notes are on the crystal's structure and ground state.", "Without spin–orbit coupling, the gap in r²SCAN+rVV10 of a compound of Pb, Bi or Po can be far wider than the real one, as it is in PbTe and Bi₂Te₃.", "With spin–orbit coupling a gap in r²SCAN+rVV10 is usually too narrow, so it needn't be nearer the real one than the gap without."], "structure": {"cell": {"a": 8.431, "b": 4.177, "c": 11.841, "beta": 93.71}, "sites": [["Bi", "2e", 0.1283, 0.25, 0.3645], ["Bi", "2e", 0.1584, 0.25, 0.881], ["Bi", "2e", 0.6295, 0.25, 0.3508], ["As", "2e", 0.1361, 0.25, 0.6317], ["Se", "2e", 0.0947, 0.25, 0.1315], ["Se", "2e", 0.6019, 0.25, 0.1188], ["Se", "2e", 0.6404, 0.25, 0.6198]], "relaxed_in": "r²SCAN+rVV10", "starting_structure": "a calculated one from the Alexandria database"}, "ground_state": {"method": "r²SCAN+rVV10", "program": "our DFT code", "energy_above_hull_meV_per_atom": 59, "magnetic_order": "none"}, "notes_on_the_results": {"notes": ["In r²SCAN it has an imaginary phonon, of 4i meV, at Γ, so there are no harmonic vibrations to average over. So soft a mode depends on the functional and the meshes, and needn't mean that the crystal distorts.", "The vibrations are calculated without rVV10, in the cell that was relaxed with it, so this may come from the calculation and not from the crystal."]}, "run_times": {"this_calculation": ["Our DFT code, r²SCAN single point (14 atoms, 100 k-points): 9 s on 16 vCPUs (AMD EPYC).", "Our DFT code, r²SCAN DFPT permittivity and Born charges with their ground state (14 atoms, 100 k-points, 800-point k-mesh for the density and further k-points of its own for the field's response): 15 s on one H100 GPU.", "The learned potential PET-OMAD, relaxation and elastic constants (14 atoms): 22 s on 4 vCPUs (AMD EPYC).", "The learned potential PET-MAD, relaxation, and quasi-harmonic phonons in supercells (14-atom unit cell): 3.9 min on 4 vCPUs (AMD EPYC).", "Our DFT code, r²SCAN+rVV10 single point, 4 runs (14 atoms, 100 k-points): 8 to 11 s each on 16 vCPUs (AMD EPYC), summing to 36 s.", "Our DFT code, r²SCAN+rVV10 single point with band energies, 4 runs (14 atoms, 60 k-points, bands at 33 k-points): 11 to 16 s each on 16 vCPUs, summing to 53 s.", "The learned potential PET-OMat, relaxation and elastic constants (14 atoms): 12 s on 4 vCPUs (AMD EPYC)."]}}